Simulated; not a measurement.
{"formula": "TmBi2O4I", "space_group": "P4/mmm", "property": "electronic permittivity and Born charges", "method": {"name": "HSE06 perturbation theory, with the ions held, on the structure from r²SCAN", "program": "our DFT code", "known_error": "In our tests of HSE06 on 19 crystals without moments, the electronic permittivity was typically 2% from the measured one, and at worst 35% too low, but no tested crystal had 4f in the core."}, "notes": ["The indices and the reflectance, at normal incidence, hold well below the gap and above the vibrations, and the polarisability is by Clausius and Mossotti's relation. A single permittivity is a mean over directions, and the single index and the reflectance follow from the mean electronic permittivity. The principal indices are listed lowest first, and the birefringence is their spread.", "Tensors have x along a and y in the plane of a and b, and a Born tensor is that of the atom at its site's listed position, with a row for each direction of the field.", "The structure's stability wasn't tested in HSE06.", "The values leave out spin–orbit coupling.", "The remaining notes are on the crystal's structure and ground state.", "Tm is calculated as trivalent, with its 4f electrons held in the core, so their moment and levels are left out. Its PAW file is pslibrary's, regenerated with an added f projector that was set by agreement with VASP.", "Tm's empty 4f level may really lie below the conduction band, and narrow the gap.", "The gap in r²SCAN is typically 20 to 30% too narrow, by our tests.", "With spin–orbit coupling a gap in r²SCAN is usually too narrow, so it needn't be nearer the real one than the gap without.", "The ground state's values with spin–orbit coupling are our DFT code's without it, plus the changes that VASP finds in r²SCAN, since our DFT code can't add it with our PAW files that hold 4f electrons in the core."], "caution": "The crystal's structure or ground state is in some doubt; see the notes after the results.", "structure": {"cell": {"a": 3.879, "c": 9.663}, "sites": [["Tm", "1a", 0, 0, 0], ["Bi", "2h", 0.5, 0.5, 0.2527], ["O", "4i", 0, 0.5, 0.1383], ["I", "1b", 0, 0, 0.5]], "relaxed_in": "r²SCAN", "starting_structure": "a measured one from the Crystallography Open Database"}, "values": {"electronic_permittivity": 5.66, "refractive_index": 2.38, "principal_refractive_indices": [2.267, 2.434, 2.434], "birefringence": 0.166, "reflectance_below_the_gap": 0.167, "electronic_polarisability_Å3_per_formula_unit": 21.1, "electronic_permittivity_tensor": [[5.92, 0, 0], [0, 5.92, 0], [0, 0, 5.14]], "born_charges_e": [{"site": "Tm", "mean": 4.3, "tensor": [[3.66, 0, 0], [0, 3.66, 0], [0, 0, 5.59]]}, {"site": "Bi", "mean": 4.46, "tensor": [[5.16, 0, 0], [0, 5.16, 0], [0, 0, 3.06]]}, {"site": "O", "mean": -2.87, "tensor": [[-3.97, 0, 0], [0, -2.17, 0], [0, 0, -2.46]]}, {"site": "I", "mean": -1.76, "tensor": [[-1.7, 0, 0], [0, -1.7, 0], [0, 0, -1.87]]}]}, "ground_state": {"method": "r²SCAN", "program": "our DFT code", "energy_above_hull_meV_per_atom": 0, "magnetic_order_without_4f_moments": "none"}, "notes_on_the_results": {"notes": ["The remaining notes are on the crystal's structure and ground state.", "The ground state's band edges weren't searched for again with spin–orbit coupling, so its gap with that may be too wide."]}, "run_times": {"this_property": ["Our DFT code, HSE06 single point (8 atoms, 32 k-points): 20 s on 16 vCPUs (Intel Xeon).", "Our DFT code, HSE06 DFPT permittivity and Born charges with their ground state (8 atoms, 32 k-points, 256-point k-mesh for the field's response in a reduced basis, 400-point k-mesh for the sum of the electric susceptibility, 18-point k-mesh for the exact exchange in that response): 7.0 min on 32 vCPUs (Intel Xeon).", "Together these used 3.8 vCPU-hours."]}}